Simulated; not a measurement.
{"formula": "Y2UAs3", "space_group": "I4/mmm", "property": "electric field gradients and quadrupole couplings", "method": {"name": "r²SCAN", "program": "dft", "known_error": "In our tests on 74 crystals, none a known magnet or with a U, 83 quadrupole couplings lay typically 10% from the measured ones, but small ones can be far off, and in four salts with nearly degenerate d orbitals Fe's Mössbauer splittings were mostly 1.6 to 3 times too large."}, "notes": ["The gradients are for atoms at rest. Vzz is the tensor's principal value of largest size. A coupling is the size of eQVzz/h, for the isotope's tabulated quadrupole moment Q (Stone, IAEA, INDC(NDS)-0833, 2021). A site's number counts its element's sites in the structure's order.", "Spin–orbit coupling is left out, which can move the gradients at and beside U. In our tests it moved some heavy elements' by next to nothing, and Bi's in Bi₂Se₃ by over half.", "The gradients are those of the magnetic state, whose order, uneven filling of the orbitals or slight distortion can give a site a gradient or an asymmetry that the structure's symmetry forbids. Where it makes a site's atoms differ, the largest is given. An NQR line leaves out the hyperfine field of that order, which would split it.", "The remaining notes are on the crystal's structure and ground state.", "A partly filled 5f shell has several states in r²SCAN, and a calculation can end in one that is up to 0.1 eV per atom above the lowest, with another gap and another ranking of the magnetic orders. In our tests, r²SCAN's volumes for metals with moments on uranium ran from 4% too small to 7% too large.", "DFT can miss strong correlation in the 5f bands of uranium, so the real states at the Fermi level may be quite different.", "r²SCAN can give a metal moments that are too large, or that the real one lacks, and can choose the wrong order."], "caution": "Some of these results are doubtful; see the notes after them.", "values": {"sites": {"Y": {"Vzz_1e21_V_per_m2": 0.42, "asymmetry": 0.5}, "U": {"Vzz_1e21_V_per_m2": null}, "As1": {"Vzz_1e21_V_per_m2": 4.99, "asymmetry": 0.12, "Vzz_axis": "along c (towards a neighbouring Y)", "isotope": "75As", "quadrupole_coupling_size_MHz": 37.5, "highest_NQR_line_MHz": 18.8}, "As2": {"Vzz_1e21_V_per_m2": -1.29, "asymmetry": 0.27, "Vzz_axis": "along c (along its bonds to U and Y)", "isotope": "75As", "quadrupole_coupling_size_MHz": 9.67, "highest_NQR_line_MHz": 4.89}}}, "structure": {"cell": {"a": 4.139, "c": 17.478}, "sites": [["Y", "4e", 0, 0, 0.3326], ["U", "2a", 0, 0, 0], ["As", "2b", 0, 0, 0.5], ["As", "4e", 0, 0, 0.1665]], "relaxed_in": "r²SCAN", "starting_structure": "a calculated one from the Alexandria database"}, "ground_state": {"method": "r²SCAN", "program": "dft", "energy_above_hull_meV_per_atom": 11, "magnetic_order": "ferromagnetic", "kind_of_order_is_decided_in_this_method": false}, "notes_on_the_results": {"notes": ["In 10²¹ V/m², Vzz comes out as −6.93 (asymmetry 0.68) at U. That isn't given as a value, since the f shell may be partly filled, and this calculation can't be relied on for which of its orbitals are filled.", "By Löwdin's projections, As1's p orbital along the axis of Vzz holds 1.27 electrons, and the two across it 1.27 each on average; As2's p orbital along the axis of Vzz holds 1.32 electrons, and the two across it 1.35 each on average. These counts move charge from anions to cations, so they compare only between sites with like neighbours, and to about 0.03 electron. In our tests an imbalance of under 0.2 electron followed the gradient poorly.", "At Y, a coarser mesh of k-points may change the gradient by up to a quarter, or by 0.04 × 10²¹ V/m² where it is small.", "The remaining notes are on the crystal's structure and ground state.", "The ground state's moments on uranium are the spins alone, without the orbital moments that spin–orbit coupling brings. The real moments on uranium, and their order, may be quite different, and in many such metals they vanish.", "The magnetic order is undecided, since an order that lay near or below parallel spins in rougher runs has no final run on this structure."]}, "run_times": {"this_property": ["r²SCAN single point with electric field gradients, 2 runs (12 atoms, spin-polarised): 72 s (288 k-points) and 98 s (648 k-points) on 16 vCPUs (Intel Xeon).", "r²SCAN single point (12 atoms, 288 k-points, spin-polarised): 57 s on 16 vCPUs (Intel Xeon).", "Together these used 61 vCPU-minutes."]}}